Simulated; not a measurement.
{"formula": "La2Ru3PtGe4", "space_group": "P-4m2", "property": "Mössbauer parameters", "of": {"nucleus": "99Ru"}, "method": {"name": "r²SCAN", "program": "dft", "known_error": "In our tests its isomer shifts missed 11 measured ones by 0.06 mm/s on average, of a range of 1.9."}, "notes": ["The parameters are for atoms at rest. Velocities are for the γ ray of 89.4 keV. The coupling is eQVzz, for the excited level's tabulated quadrupole moment Q of +231 mb (Stone, IAEA, INDC(NDS)-0833, 2021). A site's number counts its element's sites in the structure's order.", "The isomer shift is against Ru metal, from the density at the nucleus by a straight line that is fitted to the measured shifts of 11 sites. Four of those are complex ions, which we calculated in salts of our own choice. We haven't compared this nucleus's calculated couplings with measured ones.", "Spin–orbit coupling is left out, which can move the gradients at and beside Pt. In our tests it moved some heavy elements' by next to nothing, and Bi's in Bi₂Se₃ by over half."], "structure": {"cell": {"a": 4.261, "c": 10.407}, "sites": [["La", "2g", 0, 0.5, 0.2419], ["Ru", "1a", 0, 0, 0], ["Ru", "1b", 0.5, 0.5, 0], ["Ru", "1c", 0.5, 0.5, 0.5], ["Pt", "1d", 0, 0, 0.5], ["Ge", "2g", 0, 0.5, 0.6248], ["Ge", "2g", 0, 0.5, 0.8878]], "relaxed_in": "r²SCAN", "starting_structure": "a calculated one, made by putting other elements into a structure from the Materials Project or the Crystallography Open Database and relaxing it with the learned potential PET-OMat"}, "values": {"sites": {"Ru1": {"isomer_shift_mm_per_s": -0.44, "quadrupole_coupling_mm_per_s": 0.4, "Vzz_1e21_V_per_m2": 5.12, "asymmetry": 0, "Vzz_axis": "along c"}, "Ru2": {"isomer_shift_mm_per_s": -0.44, "quadrupole_coupling_mm_per_s": 0.43, "Vzz_1e21_V_per_m2": 5.51, "asymmetry": 0, "Vzz_axis": "along c"}, "Ru3": {"isomer_shift_mm_per_s": -0.56, "quadrupole_coupling_mm_per_s": -0.56, "Vzz_1e21_V_per_m2": -7.26, "asymmetry": 0, "Vzz_axis": "along c"}}, "mean_isomer_shift_mm_per_s": -0.48}, "ground_state": {"method": "r²SCAN", "program": "dft", "energy_above_hull_meV_per_atom": 21, "magnetic_order": "none"}, "notes_on_the_results": {"notes": ["By Löwdin's projections, Ru1's d orbitals hold 7.50 electrons, and dxy + dx²−y² − (dxz + dyz)/2 − dz² is −0.15, with z along the axis of Vzz; Ru2's d orbitals hold 7.49 electrons, and dxy + dx²−y² − (dxz + dyz)/2 − dz² is −0.15, with z along the axis of Vzz; Ru3's d orbitals hold 7.46 electrons, and dxy + dx²−y² − (dxz + dyz)/2 − dz² is −0.23, with z along the axis of Vzz. These counts move charge from anions to cations, so they compare only between sites with like neighbours, and to about 0.03 electron. A positive imbalance makes Vzz more positive, but uneven p orbitals, which aren't counted, often outweigh it."]}, "run_times": {"this_property": ["r²SCAN single point with electric field gradients (10 atoms, 2,250 k-points): 40 s on 16 vCPUs (AMD EPYC).", "r²SCAN single point with electric field gradients (10 atoms, 968 k-points): 55 s on 4 vCPUs (AMD EPYC).", "r²SCAN single point (10 atoms, 486 k-points): 49 s on 4 vCPUs (AMD EPYC).", "Together these used 18 vCPU-minutes."]}}